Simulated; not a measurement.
{"formula": "Ga2MoO4(SeO3)2", "space_group": "Pnma", "property": "refractive index and optical absorption", "method": {"name": "r²SCAN by independent particles, moved to HSE06's gap, without excitons, local fields, phonons or spin–orbit coupling", "program": "dft", "known_error": "In our tests on 54 crystals with direct gaps over 1.2 eV, it missed the refractive index measured below the gap by 3% on average, while Abbe numbers were about a quarter too high, and absorption near the edge was often only half the measured."}, "notes": ["The onsets share the error of HSE06's gap. In our tests on 35 oxides of early transition metals to which it gave over 4 eV, HSE06's gap was always wider than the measured one, mostly an edge of absorption, by 1.0 eV on average.", "The remaining notes are on the crystal's structure and ground state.", "In a wide-gap oxide of Ti, V, Nb, Ta, Mo or W, the gap in r²SCAN is typically 0 to 15% below the measured edge of absorption, by our tests."], "structure": {"cell": {"a": 8.802, "b": 6.034, "c": 15.056}, "sites": [["Ga", "8d", 0.0025, 0.0061, 0.1478], ["Mo", "4c", 0.333, 0.25, 0.1634], ["Se", "4c", 0.2723, 0.25, 0.4931], ["Se", "4c", 0.3109, 0.25, 0.8076], ["O", "4c", 0.1101, 0.25, 0.7991], ["O", "4c", 0.1314, 0.25, 0.1101], ["O", "4c", 0.4051, 0.25, 0.5813], ["O", "4c", 0.4094, 0.25, 0.28], ["O", "8d", 0.0838, 0.5268, 0.6147], ["O", "8d", 0.1619, 0.5285, 0.9364], ["O", "8d", 0.161, 0.5285, 0.2395]], "relaxed_in": "r²SCAN", "starting_structure": "a measured one from the Crystallography Open Database"}, "values": {"refractive_index_at_long_wavelengths": 1.94, "electronic_permittivity": 3.76, "refractive_index_at_589_nm": 1.98, "refractive_index_at_589_nm_by_polarisation": {"along a": 1.91, "along b": 2.08, "along c": 1.94}, "birefringence_at_long_wavelengths": 0.157, "birefringence_at_589_nm": 0.17, "abbe_number": 32, "onset_of_direct_absorption_at_1_per_μm_eV": 4.98, "onset_above_band_gap_eV": 0.03, "onset_of_direct_absorption_at_10_per_μm_eV": 5.42, "direct_absorption_at_589_nm_per_μm": 0, "efficiency_of_an_ideal_solar_cell_0.5_μm_thick_by_direct_absorption_percent": 0.0}, "ground_state": {"method": "r²SCAN", "program": "dft", "energy_above_hull_meV_per_atom": 0, "magnetic_order": "none"}, "notes_on_the_results": {"notes": ["Every transition is moved up by 1.01 eV, which makes the least direct gap 4.96 eV, as in HSE06. That is also its band gap, to within 0.02 eV.", "The transition across r²SCAN's least direct gap, at Γ, is weak: its Kane energy 2|p|²/m is 0.27 eV, as a mean over polarisations (0.00 along a, 0.81 along b and 0.00 along c). The first transition at that point whose mean Kane energy is 1 eV or more lies 0.63 eV higher.", "Some polarisation reaches 1 per μm at 4.96 eV, and at 5.18 eV all of them do, a spread of 0.22 eV. By axis, it is first reached at 5.18 eV along a, 4.96 eV along b and 5.15 eV along c.", "Up to 12 eV, the mean ε₂, smoothed, has peaks of 4.3 at 6.2 eV, 4.7 at 7.3 eV and 4.4 at 7.8 eV."]}, "run_times": {"this_property": ["HSE06 single point with band energies (60 atoms, 8 k-points, bands at 5 k-points): 83 s on 32 vCPUs (AMD EPYC).", "r²SCAN single point with independent-particle optics, 2 runs (60 atoms, 24 k-points): 50 s (1 k-point for the optics, 121 empty bands) and 21 min (193 empty bands) on 16 vCPUs (AMD EPYC).", "Together these used 6.5 vCPU-hours."]}}